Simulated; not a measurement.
{"property": "local vibrational modes of a defect", "host": "germanium", "formula": "Ge", "defect": "an interstitial F", "symbol": "F_i", "charge": "+1", "space_group_of_the_host": "Fd-3m", "series": ["Local modes of an interstitial atom in germanium", "Local modes of F_i in germanium, by charge", "Local modes of F_i(+1) across hosts"], "method": "Every value is calculated by DFT, and not measured, in the plane-wave PAW program VASP 6.6.1, and is in the meta-GGA r²SCAN unless it's under another method's name. The cell has 64 sites, on the measured lattice (at 298 K, doi:10.1107/S0021889875010965), with a shifted 2×2×2 k-mesh, a cutoff of 500 eV and the PAW files F_GW_new and Ge_d. Its charge has a uniform background, and its forces no correction for that. Each run began with a rough one in PBEsol, from neutral atoms, whose mismatch in charge can set off a BRMIX warning there. The form and spin that it starts from were the lowest at this charge in HSE06, in a search of many sites, shapes and spins in our DFT code, on an earlier build, in which this charge is stable for some Fermi levels. That leaves out states whose carrier spreads into the host's bands. Such a search misses a lower form in about 4% of cases. r²SCAN relaxed that start, and moved the light atom (F#1) by ±0.02 Å along three axes. The other force constants began as the perfect supercell's in r²SCAN, with guessed springs for new bonds. Those that a local mode needs were then calculated, by further moves along it, until at least 95% of it lay along calculated moves. That analysis is by our own code. To compare methods, r²SCAN, the screened hybrid HSE06 and the GGAs PBEsol and RPBE were each set to relax the defect in a cell of 64 sites with one k-point, and to move it there along the highest of those modes, up to three (only the highest of a degenerate set), allowing for a small change in their shape. All keep that one lattice. Each method's own would change its values. There is no dispersion term, spin–orbit coupling, temperature or zero-point expansion of the lattice.", "lab_check": "For modes of heavier atoms, r²SCAN passed a check against 45 measured lines in semiconductors, with none in an oxide. It found no mode for one. Its harmonic values of the rest were 2.0% off on average and 9% at worst, and its changes between defects in one host were 8% off, with the right sign in 269 of the 270 that were over 3%. HSE06 was about 2% off, and PBEsol and RPBE 3 to 4% too low. Over both H and heavier atoms, 45 isotope shifts were 4.6% off. Most of the measured lines were read in abstracts, reviews and tables, and no mode in a gap of the host's bands was among them.", "known_error": "No larger cell was tried in this host. In silicon, a cell of this size with this k-mesh mostly gave wavenumbers up to 3% lower than one of 216 sites, and another structure for H beside Pt or Ag. Harder PAW files at 950 eV changed 115 defects' modes by 0.5% on average and 7% at most. Moving every atom changed three defects' by at most 0.2%. A mode near a band's edge can count as local in one cell and not in another, and one can be missed if it's weakly localised, above all in a gap, or if it lies mostly on a displaced neighbour. Under 1,000 cm⁻¹ HSE06's values, which come from its forces, are now and then rough. ", "definitions": "A local mode here lies outside the perfect crystal's phonon bands (over 1% above their top, or in a gap and 2.5% clear of them), and has at least 30% of its kinetic energy on the light atoms and their neighbours. The defect's other atoms may have modes of their own, which are given apart, and only where they were calculated and lie over 2% above the bands. The point group is that of the atoms within about 3 Å of the defect, to 0.05 Å. Modes that it makes degenerate are given as one, at their mean, since the cell's shape and its k-points can split them, and can lower the point group too. Wavenumbers are harmonic unless they're called anharmonic, and are for each element's commonest isotope. Whether a mode shows in infrared absorption or Raman scattering isn't calculated. A light atom's force constants and own wavenumbers are with every other atom held, along its three principal axes, and aren't lines of a spectrum. Its quartiles are those of the wavenumbers among which its kinetic energy along that axis is shared once all atoms move. Inside the host's bands these are rough, since they rest mostly on the perfect crystal's force constants, and are no sharp lines. A small v is a vacancy.", "notes": ["In the search this charge was stable over less than 0.15 eV of Fermi levels in HSE06 and not stable in r²SCAN, so it may not occur in equilibrium."], "structure_in_r²SCAN": {"shape": "One F lies between the sites, with 2 Ge at 1.90 Å. Of the host's other atoms, these have drawn apart: Ge–Ge from 2.45 to 3.67 Å.", "point_group": "C2", "atoms_Å": {"F#1": "0.000 0.000 0.000", "Ge#2": "1.424 0.698 1.054", "Ge#3": "-0.688 -1.416 -1.072"}, "largest_force_left_eV/Å": 0.009}, "electrons_in_r²SCAN": {"net_spin_μB": 0, "least_gap_within_one_spin_at_the_k_point_eV": 0.7, "energies_of_other_net_spins_above_it_unrelaxed_with_64_sites_and_one_k_point_eV": {"2 μB": 0.95}}, "top_of_the_host's_phonon_bands_in_r²SCAN": "297 cm⁻¹, from the force constants of a perfect cell of 216 sites.", "local_modes": [{"r²SCAN_wavenumber_cm⁻¹": 512, "degeneracy": 1, "lies": "73% above the host's phonon bands", "motion": "F#1 moves to and fro between Ge#2 and Ge#3, lengthening one distance as it shortens the other: an asymmetric stretch.", "shares_of_its_kinetic_energy": {"F#1": 0.92, "Ge#2": 0.04, "Ge#3": 0.04}, "moves_for_a_longest_of_1": {"F#1": "0.57 0.57 0.59", "Ge#2": "-0.07 -0.04 -0.05", "Ge#3": "-0.04 -0.07 -0.06"}, "changes_of_bonds_with_those_moves": {"F#1–Ge#2": -1.06, "F#1–Ge#3": 1.06}, "direction_of_F#1's_move": "1° from a ⟨111⟩ direction", "by_method_with_64_sites_and_one_k_point_cm⁻¹": {"r²SCAN": 507, "HSE06": 521, "PBEsol": 465, "RPBE": 456}, "methods'_range_as_%_of_their_mean": 13.4}], "light_atoms_in_r²SCAN": [{"atom": "F#1", "neighbours_Å": {"Ge#2": 1.904, "Ge#3": 1.904}, "angle_between_them_°": 149, "principal_axes": [{"axis": "-0.57 -0.57 -0.59", "force_constant_eV/Å²": 17.0, "own_wavenumber_cm⁻¹": 493, "quartiles_cm⁻¹": [510, 510, 510]}, {"axis": "-0.72 0.70 0.02", "force_constant_eV/Å²": 2.49, "own_wavenumber_cm⁻¹": 189, "quartiles_cm⁻¹": [100, 170, 240]}, {"axis": "-0.40 -0.43 0.81", "force_constant_eV/Å²": 0.46, "own_wavenumber_cm⁻¹": 81, "quartiles_cm⁻¹": [0, 10, 100]}]}], "bonds_by_method_with_64_sites_and_one_k_point_Å": {"mean from F#1 to Ge#2 and Ge#3": {"r²SCAN": 1.905, "HSE06": 1.895, "PBEsol": 1.927, "RPBE": 1.95}}, "host_crystal": {"primitive_cell_Å": ["0.0000 2.8289 -2.8289", "-2.8285 -2.8288 0.0000", "0.0000 2.8289 2.8289"], "supercell_matrices": {"64 sites": [[2, 4, 2], [2, 0, 2], [2, 0, -2]]}}, "run_times": ["r²SCAN relaxation, force constants and local modes, in VASP, in the small cell, on a 2×2×2 k-mesh (65 atoms): 4,708 s on 32 vCPUs (Intel Xeon).", "r²SCAN relaxation and displacements, in VASP, in the small cell (65 atoms): 1,255 s on 16 vCPUs (Intel Xeon).", "HSE06 relaxation and displacements, in VASP, in the small cell (65 atoms): 2,230 s on 32 vCPUs (AMD EPYC).", "PBEsol relaxation and displacements, in VASP, in the small cell (65 atoms): 952 s on 16 vCPUs (AMD EPYC).", "RPBE relaxation and displacements, in VASP, in the small cell (65 atoms): 1,061 s on 16 vCPUs (AMD EPYC).", "r²SCAN single point at another spin, in VASP, in the small cell (65 atoms): 246 s on 32 vCPUs (AMD EPYC)."]}